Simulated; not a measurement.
{"film": "CoSi2", "face": "CoSi₂(110)", "precursor": "CoCp(CO)2", "co_reactants": ["SiH3Cl"], "abbreviations": {"CpH": "cyclopentadiene, C5H6", "Cp": "cyclopentadienyl, C5H5"}, "about": "A calculated cycle of thermal atomic layer deposition (ALD), in growth on one face of the film itself, so it says nothing of nucleation on another material. Its values are calculated, and use a measurement only where they say so. The precursor and the process may never have been tried, and volatility wasn't calculated. * marks an adsorbed species, (g) a gas and (s) a solid. Formulas show which atoms are joined, and no multiple bonds.", "caveat": "In rev-vdW-DF2's tests of this slab with Cl, CO and an adatom, a finer k-mesh than the energies' moved an energy of adsorption by up to 0.03 eV (1.8%), a wider cell (where the site was the same) by 0.02 eV (1.3%), and more held layers by 0.03 eV (1.8%), where the percentages are of those energies' mean size.", "series": ["Thermal ALD on CoSi₂(110) with SiH3Cl, in which the metal's precursor changes", "Thermal ALD on CoSi₂(110) from CoCp(CO)2, in which the co-reactant changes", "Thermal ALD from CoCp(CO)2 and SiH3Cl, in which the film or its face changes"], "conditions": "CoCp(CO)2 at 10 Pa for 2 s, then SiH3Cl at 100 Pa for 10 s, each followed by 5 s in vacuum.", "method": {"slab": "The slab was cut from the crystal at rev-vdW-DF2's lattice (a = 5.349 Å), and is 7.6 Å thick, with its lowest 60% of atoms held and Co and Si outermost. In rev-vdW-DF2 its surface energy is 16% above that of the lowest face that was tried, (111), at chemical potentials midway between those of the film's equilibria with its two neighbouring solids.", "dft": "Plane-wave PAW DFT in our DFT code. Each adsorbed fragment and each step was calculated alone on a slab about 11 to 14 Å wide. Learned potentials proposed poses and paths, and rev-vdW-DF2 gave the structures and the adsorbates' harmonic vibrations. r²SCAN+rVV10, optB88-vdW and RPBE are single points on those. optB88-vdW is close kin to rev-vdW-DF2, so their agreement shows little. RPBE has no dispersion, and can leave a molecule unbound on those structures, which acts as a false barrier to its landing, so its kinetics means little for bulky precursors.", "network": "The steps were listed by rule: the loss of each ligand, the scissions of small fragments, chosen transfers of H and of ligands, and the ways to volatile products. A step outside that list may be faster. A metal complex or silane that any of our cycles doses is taken only in the pose in which it lands, even where a step makes it on the face. Some have a form that is lower by 0.2 to about 2 eV, so such a step can be far too slow. A larger ligand breaks down only by the one or two routes that a rough search with the learned potential PET-MAD found easiest, and takes H in one order. That choice matters: for one Ru precursor, adding other cycles' carbon fragments cut the growth 7 to 600 times, and the precursor's own deposition thousands of times.", "rates": "Harmonic transition-state theory, on the adsorbates' own modes less a saddle's lowest, with those under 50 cm⁻¹ raised to that, and ideal gases with their full entropy. There's no tunnelling, and equivalent paths count once. Diffusion and a molecule's landing in its adsorbed state are assumed to have no barrier. An atom joins or leaves a solid, with no barrier, as a bare adatom. On a flat face a lone one usually lies well above the solid, so the last ligand may leave more easily at a real step or island. A metal atom can also do so with one of the face's O, as at a kink, and in a further run with one halogen. Either can give etching, which may or may not be real. Where DFT's layers of a compound film's own elements, or of Al or Zn, gather into islands, atoms also pass straight between those and the solids, which can speed etching as well as growth, though a step's values are a lone adatom's. Other atoms first have to leave theirs.", "simulation": "Our own mean-field rate equations, with 15 sites a nm² and nothing fitted to measurements, ran from the clean face for up to 100 cycles. Residues can go on building up for thousands, so even a growth that isn't marked as still changing may later fall, or stop. By-products never return, one with a metal, Si or B but no C or H leaves no faster than its vapour pressure in that functional allows (where it isn't also a reactant, and the calculated solids and 100 Pa of O2 can make it up; RPBE's is often many powers of ten above the others', and can give false etching), and the face keeps its structure. In a cycle, residues stay on top and block the face, and a solid that their chemical potentials favour is only noted. The precursor was also run by itself, on the steps that all its cycles on this face share, and once more with its metal's carbides, nitrides, oxides and phosphides free to grow and one atomic layer of the film within reach. Any carbon of its own can also become graphite, with no barrier, in a third such run, and in no other. In those three its own O, and its N except on a nitride, are crowded as its other fragments are. No other solid has a surface of its own, so the model can miss the growth of an oxide that ends a real window. The cycles ended sooner only where they repeated exactly, or were very slow to integrate. Any others are marked as still changing if their deposit varied by over 5% plus 0.005 atoms a nm² in the last 30, unless they swing. A swing's mean can depend on the time steps. The metal and each calculated compound of the film's two elements can grow, with no barrier to nucleation or to mixing, though a bare metal atom reaches a compound only through its pure solid, and one atomic layer of the earlier film can react in each cycle, or in the whole of a reactant's run by itself. Many windows rest on that depth. Si or B that nothing takes up stays adsorbed, so its dose limits itself by assumption. Bare foreign adatoms that are under 1e-20 a site name no solid, unless the face also holds islands of them, or bare carbon chains.", "crowding": "A fragment's binding weakens as in DFT's layers of it, or of one with the same two or more atoms other than H, and steeply beyond the densest, which a small cell can make too sharp for a large ligand. Any other, and NH3, is raised by the layer's spreading pressure times its van der Waals footprint, and if it's volatile by at most its binding. Any attraction in DFT's layers is left out, unless single atoms gather into islands. A gas with a calculated vapour pressure counts as volatile above 1e-4 Pa, a sharp switch that can itself start or stop the growth. Only this cycle's own layers lend their curves, so another cycle on this face may crowd the same fragment differently. A molecule that may lie on top of the layer takes almost no room, so one that evaporates slowly can pile up past a layer. A metal complex's saddle is raised as its reactants are, and any other by the mean of its two sides. There are no hydrogen bonds between unlike species, so NH3 and H2O are hindered too much. In 5678 of our rev-vdW-DF2 calculations of a fragment or a saddle in a layer of another, made after this rule was chosen, the mean rise was 0.52 eV, and 0.80 eV by this rule, whose mean error was 0.50 eV (77% of the rises' mean size). 40% of those layers were of O, CO, Cl or F, and 75% on pure metals. A full layer can jam, since a step's products need their whole size in it, which can give a false lack of growth. Growth can be very sensitive to those sizes: making one residue 7% smaller cut one cycle's a hundredfold, and giving fragments that differ only in H their own sizes, in place of one, moved some onsets by over 200 K, in several functionals alike. The model also assumes that H crowds only H, that bare metal atoms crowd only each other, that a co-reactant's own O, N, halogen, Si, B, Al or Zn species crowd only each other (but for O beside a halide or oxide precursor), and that all the rest crowd each other. In DFT's layers those groups do crowd each other. The assumption stands in for a real layer's defects and for reactions on top of it, so the groups' amounts can add up to more than a real face holds. One further run has a single group. Where a layer was calculated in two cells, and its lone fragment binds more strongly in the wider one than in the narrower, that gain is left out, as is any smaller repulsion."}, "checks_against_measurements": ["This model missed our pass mark against published processes (70% of each outcome right, and temperatures within 50 K, better than guessing their median and 75% in order). So did an earlier version, whose cases guided its changes. It ran at its own doses, on flat faces, and is fitted to no case, but wasn't built blind to any. Growth counted, self-limited or not, at any temperature that the paper tried, unless one foreign solid stayed favoured. The figures are rev-vdW-DF2's. Its new cases are too few for a pass. Of 6 processes that grew the metal, it grew it in 3, but all of those are just old cases with one more dose. In 6 that grew an oxide or a nitride, it grew no metal, but nothing else either. For 7 precursors, its temperatures of decomposition were a mean 219 K from the published ones (42% of the absolute temperature; +162 K with its sign), or 120 K (23%; +40 K) if their carbon can become graphite, against 85 K for guessing their median. Many of the published ones are only upper bounds, and one is disputed. On the old cases, which are no test of the changes, it grew the metal in 19 of the 24 that did (RPBE in 4, and rev-vdW-DF2 in 2 if every adsorbate crowds every other), and wrongly in 3 of the 11 that didn't. It was off by 78 K (16%; +58 K) in 18 lowest reported temperatures of growth, against 47 K for guessing, and by 267 K (50%; +255 K) in 8 of decomposition, or 126 K (24%; +37 K) with graphite, against 86 K. Temperatures outside 50 to 650 °C count as those ends, and without graphite 9 of the 15 precursors didn't decompose below 650 °C. Most of the processes that grew the metal burn the ligands of Ru, Rh or Ir, and none confirms the model's growth from a chloride, or of a silicide or an aluminide.", "The model also missed our pass mark on published processes for Co, Cu, Ni, Pt, W and four nitrides, with no silicide or aluminide among them. They were listed beforehand, but the model was then changed after runs on closely related cycles, and a few weren't calculated. In rev-vdW-DF2 it grew the metal in 13 of 15 that did (7 if every adsorbate crowds every other, and 4 in RPBE), though two of those were only a Cu precursor's own decomposition. The count stayed at 13 until more of nitrogen's steps were added, which made it 14, but that came after these results had been seen, so the gain is no test. It grew the metal in just 2 of 12 more that had been set aside as poorer tests. It grew a conducting nitride in 2 of 10 that did, and only from 450 °C. Of 28 that gave an oxide, another nitride or nothing, it wrongly grew the conductor in 11 (4 with that crowding), and nothing in 14. With O₂ or O₃ as the only co-reactant, all 12 processes of Co, Cu, Ni and W really gave oxides, but it gave the metal in 7. It was off by a mean 122 K (23% of the absolute temperature; +89 K with its sign) in 11 lowest reported temperatures of growth, most of all on the nitrides, against 79 K for guessing their median. In 11 temperatures of decomposition, many only bounds and none on Cu or Ni, it was off by 264 K (51%; +264 K), or 135 K (26%; +84 K) with graphite, against 66 K. Those figures count as 650 °C the 2 that didn't grow below that, and the 7 that didn't decompose (1 with graphite).", "Against the tabulated enthalpies of 26 whole reactions of 12 precursors (halides, carbonyls and RuO₄), for each molecule of precursor, the mean absolute error was 1.57 eV (47% of the mean size) in rev-vdW-DF2, 1.59 (47%) in r²SCAN+rVV10, 1.94 (57%) in optB88-vdW and 1.76 (52%) in RPBE. Every one was too far uphill in every method, so the methods' spread doesn't show this error. VASP repeated three of them in all but RPBE, and was a further 0.05 to 0.36 eV uphill (2% to 13% of the error). In rev-vdW-DF2, 93 differences between them of over 0.3 eV (5.1 on average) were 15% off, and 95% had the right sign. So rev-vdW-DF2 missed our pass mark (0.5 eV and 15%). For 3 that burn two precursors' ligands, the mean absolute error was 5.53 eV (8.9% of the mean size) in rev-vdW-DF2, 4.46 (7.1%) in r²SCAN+rVV10, 5.67 (9.1%) in optB88-vdW and 4.88 (7.8%) in RPBE. So rev-vdW-DF2 missed our pass mark (the same).", "Against 15 barriers of small molecules on Ru, Rh, Ir and NiAl, derived from measurements (three are those of functionals that match molecular beams, one of them RPBE), the mean absolute error was 0.41 eV (46% of the mean size) in rev-vdW-DF2, 0.50 (55%) in r²SCAN+rVV10, 0.35 (39%) in optB88-vdW and 0.16 (18%) in RPBE. On average rev-vdW-DF2 put the 7 from the gas 0.56 eV (77%) too low, the 5 splittings on the surface 0.29 eV (31%) too low and the 3 recombinations 0.28 eV (22%) too high. In rev-vdW-DF2, 29 differences between them of over 0.2 eV (0.87 on average) were 58% off, and 86% had the right sign. So rev-vdW-DF2 missed our pass mark (0.2 eV and 25%, with differences under 50% off and 85% right in sign). RPBE met it. Trends between faces are barely tested. No measured case had a halogen, a precursor or a large ligand, or was on Mo or a silicide.", "Against 9 binding energies of H, O and small molecules on Ru, Rh and Ir, derived from measurements, the mean absolute error was 0.33 eV (29% of the mean size) in rev-vdW-DF2, 0.49 (43%) in r²SCAN+rVV10, 0.33 (29%) in optB88-vdW and 0.29 (25%) in RPBE. In rev-vdW-DF2, all of them were too strong. RPBE's error is mostly that of NH₃ and two alkanes, which it binds too weakly or not at all. In rev-vdW-DF2, 7 differences between them of over 0.2 eV (0.61 on average) were 25% off, and 100% had the right sign. So rev-vdW-DF2 missed our pass mark (0.2 eV and 25%, with differences under 50% off and 85% right in sign). Trends between faces are barely tested. No measured case had a halogen, a precursor or a large ligand, or was on Mo or a compound."], "this_network": {"fragments": 90, "steps": {"with a saddle": 127, "with no saddle on their lowest proposed path": 2, "with an estimated top": 1, "dropped, since a fragment of theirs falls apart by itself": 2}, "layers": 18}, "how_steps_are_given": "Each functional's list is the reaction energy and the barrier (electronic, in eV), and log10 of the rate constant per second at 200, 300 and 400 °C. All are for the bare face, and count from reactants that lie apart, so crowding changes them. A rate is the constant times each reactant's coverage, and a landing's is for one site at its dose's pressure. The bonds and the prefactor are rev-vdW-DF2's, and the prefactor goes with the electronic barrier at 300 °C. The lists of fastest steps rank only scissions, chosen transfers and desorption, and not additions or most other reverse steps, which may be faster.", "cycle": {"simulation": "rev-vdW-DF2's at 400 °C", "outcome": "no growth of CoSi2, with solid C favoured", "route": "A closed route for one unit of film, which doesn't run at any useful rate. It's pieced together from the commonest steps in any of that simulation's cycles, with a preference for taking up a co-reactant and for ordinary by-products.", "net": {"reaction": "CoCp(CO)2(g) + 4 SiH3Cl(g) → CoSi2(s) + CpH(g) + 2 SiCl2(g) + 2 CO(g) + 11/2 H2(g)", "electronic energy, and free energy at 200, 300 and 400 °C with each gas at 1 bar, in eV": {"rev-vdW-DF2": [2.58, -0.99, -1.66, -2.33], "r²SCAN+rVV10": [3.39, -0.18, -0.85, -1.53], "optB88-vdW": [2.85, -0.72, -1.4, -2.07], "RPBE": [2.79, -0.78, -1.45, -2.12]}, "agreement": "The functionals agree on the sign at 300 °C, where they differ by up to 0.81 eV, or 60% of its mean size.", "by_other_methods": {"about": "Enthalpy at 298 K, partly from measurement. The gases and the solid's free atoms are in each method, in Gaussians, with rev-vdW-DF2's vibrations. The atoms condense by their elements' measured enthalpies of sublimation (CRC Handbook, 2000), and a compound forms from its elements in rev-vdW-DF2. It has no spin–orbit coupling, whose lowering of a heavy atom would put deposition further downhill. No rate or simulation uses it. Against the tabulated enthalpies of 12 reductions of gaseous halides and oxides by H₂, the mean absolute error was 0.46 eV (20% of the mean size) in ωB97M-V, 0.55 (23%) in ωB97M(2) and 0.35 (15%) in CCSD(T). So ωB97M-V missed our pass mark (0.5 eV and 15%). On the 26 reactions by which the slabs' methods were checked, the mean absolute error was 0.72 eV (21% of the mean size) in ωB97M-V, 0.85 (25%) in ωB97M(2) and 0.32 (9.4%) in CCSD(T). On the 3 that burn ligands, the mean absolute error was 1.68 eV (2.7% of the mean size) in ωB97M-V, 1.68 (2.7%) in ωB97M(2) and 0.32 (2.1%) in CCSD(T) (on the 1 that gave a value). No scored case had Rh or Ir. The double hybrid ωB97M(2) can break down on Ni and Co complexes: it gives 4.0 eV for Ni(CO)4 → Ni + 4 CO, over twice CCSD(T)'s 1.9. No scored case had Co.", "enthalpy_at_25_°C_eV": {"ωB97M-V": 0.93, "ωB97M(2)": 4.1}}}, "doses": [{"dose": "CoCp(CO)2", "sum": "CoCp(CO)2(g) + 3 Si* → CoSi2(s) + cyclo[CH(Si)CHCHCHCH]* + 2 CO(g)", "steps": [{"step": "CoCp(CO)2(g) → CoCp(CO)2*", "rev-vdW-DF2": [-1.81, 0.0, 3.8, 3.7, 3.7], "r²SCAN+rVV10": [-2.11, 0.0, 3.8, 3.7, 3.7], "optB88-vdW": [-1.82, 0.0, 3.8, 3.7, 3.7], "RPBE": [-0.28, 0.0, 1.3, 0.9, 0.6]}, {"step": "CoCp(CO)2* → CoCp(CO)* + CO*, with no saddle by assumption", "note": "Many starts of CoCp(CO)2* fell apart as they relaxed on the learned potential PET-MAD, so the simulation lets it split and rejoin with no saddle, beside any path that has one. DFT didn't test that.", "reaction_energy_eV": {"rev-vdW-DF2": -1.24, "r²SCAN+rVV10": -1.34, "optB88-vdW": -1.21, "RPBE": -1.46}}, {"step": "CoCp(CO)* → Co(Cp)* + CO*", "rev-vdW-DF2": [-0.5, 0.61, 6.3, 7.4, 8.2], "r²SCAN+rVV10": [-0.5, 0.77, 4.6, 6.0, 7.0], "optB88-vdW": [-0.33, 0.54, 7.0, 8.0, 8.7], "RPBE": [-0.25, 0.61, 6.3, 7.5, 8.2], "bonds_at_the_saddle": "Co–C 2.36 Å", "log10_prefactor": 12.8}, {"step": "Co(Cp)* → Co* + (Cp)*", "rev-vdW-DF2": [-0.43, 0.39, 10.0, 10.7, 11.2], "r²SCAN+rVV10": [-0.44, 0.43, 9.5, 10.3, 10.9], "optB88-vdW": [-0.53, 0.29, 11.0, 11.5, 11.9], "RPBE": [-0.49, 0.19, 12.1, 12.4, 12.7], "bonds_at_the_saddle": "Co–C 2.67 Å", "log10_prefactor": 14.1}, {"step": "(Cp)* + Si* → cyclo[CH(Si)CHCHCHCH]*", "rev-vdW-DF2": [0.09, 0.74, 7.1, 8.5, 9.5], "r²SCAN+rVV10": [0.11, 0.95, 4.8, 6.7, 7.9], "optB88-vdW": [0.14, 0.76, 6.8, 8.3, 9.3], "RPBE": [-0.32, 0.59, 8.7, 9.9, 10.7], "bonds_at_the_saddle": "Si–C 2.54 Å", "log10_prefactor": 15.0}, {"step": "CO* → CO(g)", "times": "2", "rev-vdW-DF2": [1.72, 1.72, -1.8, 1.2, 3.3], "r²SCAN+rVV10": [1.85, 1.85, -3.2, 0.1, 2.4], "optB88-vdW": [1.71, 1.71, -1.7, 1.3, 3.4], "RPBE": [1.39, 1.39, 1.7, 4.1, 5.8], "log10_prefactor": 16.3}, {"step": "Co* → Co(s)", "reaction_energy_eV": {"rev-vdW-DF2": 1.18, "r²SCAN+rVV10": 1.08, "optB88-vdW": 1.07, "RPBE": 1.26}}, {"step": "1/2 Co(s) + Si* → 1/2 CoSi2(s)", "times": "2", "reaction_energy_eV": {"rev-vdW-DF2": -0.68, "r²SCAN+rVV10": -0.55, "optB88-vdW": -0.61, "RPBE": -0.56}}]}, {"dose": "SiH3Cl", "sum": "cyclo[CH(Si)CHCHCHCH]* + 4 SiH3Cl(g) → CpH(g) + 2 SiCl2(g) + 11/2 H2(g) + 3 Si*", "steps": [{"step": "cyclo[CH(Si)CHCHCHCH]* → (Cp)* + Si*", "rev-vdW-DF2": [-0.09, 0.66, 6.1, 7.2, 8.0], "r²SCAN+rVV10": [-0.11, 0.84, 4.1, 5.6, 6.7], "optB88-vdW": [-0.14, 0.63, 6.4, 7.5, 8.3], "RPBE": [0.32, 0.91, 3.4, 5.0, 6.2], "bonds_at_the_saddle": "Si–C 2.54 Å", "log10_prefactor": 13.0}, {"step": "SiH3Cl(g) → SiH3Cl*", "times": "4", "rev-vdW-DF2": [-0.44, 0.0, 5.0, 5.0, 4.9], "r²SCAN+rVV10": [-0.51, 0.0, 5.0, 5.0, 4.9], "optB88-vdW": [-0.49, 0.0, 5.0, 5.0, 4.9], "RPBE": [0.16, 0.16, 0.3, 0.9, 1.3]}, {"step": "SiH3Cl* → SiH2Cl* + H*, with no saddle by assumption", "times": "4", "note": "Many starts of SiH3Cl* fell apart as they relaxed on the learned potential PET-MAD, so the simulation lets it split and rejoin with no saddle, beside any path that has one. DFT didn't test that.", "reaction_energy_eV": {"rev-vdW-DF2": -0.92, "r²SCAN+rVV10": -1.23, "optB88-vdW": -0.77, "RPBE": -0.81}}, {"step": "SiH2Cl* → SiHCl* + H*", "times": "4", "rev-vdW-DF2": [0.05, 0.11, 12.4, 12.6, 12.7], "r²SCAN+rVV10": [0.01, 0.17, 11.8, 12.1, 12.3], "optB88-vdW": [0.07, 0.11, 12.4, 12.6, 12.7], "RPBE": [0.03, 0.05, 13.0, 13.1, 13.1], "bonds_at_the_saddle": "Si–H 2.24 Å", "log10_prefactor": 13.6}, {"step": "SiHCl* → SiCl* + H*", "times": "4", "rev-vdW-DF2": [-0.46, 0.03, 13.0, 13.0, 13.0], "r²SCAN+rVV10": [-0.69, 0.0, 13.0, 13.1, 13.1], "optB88-vdW": [-0.3, 0.14, 11.8, 12.0, 12.2], "RPBE": [-0.51, 0.0, 13.0, 13.1, 13.1], "bonds_at_the_saddle": "Si–H 2.16 Å", "log10_prefactor": 13.3}, {"step": "(Cp)* + H* → CpH*", "rev-vdW-DF2": [-0.21, 0.65, 6.3, 7.5, 8.4], "r²SCAN+rVV10": [-0.19, 0.68, 6.0, 7.3, 8.2], "optB88-vdW": [-0.21, 0.69, 5.9, 7.2, 8.1], "RPBE": [-0.32, 0.79, 4.8, 6.3, 7.3], "bonds_at_the_saddle": "C–H 1.70 Å", "log10_prefactor": 13.2}, {"step": "CpH* → CpH(g)", "rev-vdW-DF2": [1.58, 1.58, 2.4, 5.2, 7.1], "r²SCAN+rVV10": [1.9, 1.9, -1.0, 2.4, 4.8], "optB88-vdW": [1.51, 1.51, 3.2, 5.8, 7.7], "RPBE": [0.4, 0.4, 13.0, 13.1, 13.1], "log10_prefactor": 19.1}, {"step": "SiCl* → Cl* + Si*", "times": "2", "rev-vdW-DF2": [0.43, 0.95, 2.8, 4.5, 5.8], "r²SCAN+rVV10": [0.47, 1.23, -0.3, 2.0, 3.6], "optB88-vdW": [0.31, 0.86, 3.8, 5.4, 6.5], "RPBE": [0.6, 1.21, 0.0, 2.2, 3.8], "bonds_at_the_saddle": "Si–Cl 2.77 Å", "log10_prefactor": 12.9}, {"step": "SiCl* + Cl* → SiCl2*", "times": "2", "rev-vdW-DF2": [0.48, 0.82, 4.3, 5.8, 6.9], "r²SCAN+rVV10": [0.7, 1.01, 2.3, 4.2, 5.5], "optB88-vdW": [0.32, 0.79, 4.6, 6.1, 7.1], "RPBE": [0.48, 0.82, 4.3, 5.8, 6.9], "bonds_at_the_saddle": "Si–Cl 2.61 Å", "log10_prefactor": 13.1}, {"step": "SiCl2* → SiCl2(g)", "times": "2", "rev-vdW-DF2": [2.17, 2.17, -5.4, -1.6, 1.0], "r²SCAN+rVV10": [2.61, 2.61, -10.1, -5.4, -2.2], "optB88-vdW": [2.15, 2.15, -5.2, -1.4, 1.2], "RPBE": [1.51, 1.51, 1.6, 4.2, 6.0], "log10_prefactor": 17.5}, {"step": "2 H* → H2*", "times": "11/2", "rev-vdW-DF2": [0.13, 0.34, 10.7, 11.4, 11.8], "r²SCAN+rVV10": [0.29, 0.49, 9.2, 10.1, 10.7], "optB88-vdW": [0.09, 0.34, 10.7, 11.4, 11.8], "RPBE": [0.07, 0.31, 11.1, 11.7, 12.1], "bonds_at_the_saddle": "H–H 1.38 Å", "log10_prefactor": 14.4}, {"step": "H2* → H2(g)", "times": "11/2", "rev-vdW-DF2": [0.39, 0.39, 11.3, 11.8, 12.2], "r²SCAN+rVV10": [0.52, 0.52, 9.9, 10.7, 11.2], "optB88-vdW": [0.36, 0.36, 11.6, 12.1, 12.4], "RPBE": [0.22, 0.22, 13.0, 13.1, 13.1], "log10_prefactor": 15.3}]}]}, "competing_reactions": {"fastest_steps_of_each_reactant_and_ligand": {"CoCp(CO)2*": [{"step": "CoCp(CO)2* → CoCp(CO)* + CO*, with no saddle by assumption", "values": "as above"}, {"step": "CoCp(CO)2* → Co(CO)2* + (Cp)*", "rev-vdW-DF2": [-0.62, 0.33, 10.1, 10.8, 11.2], "r²SCAN+rVV10": [-0.67, 0.3, 10.5, 11.1, 11.4], "optB88-vdW": [-0.61, 0.29, 10.6, 11.2, 11.5], "RPBE": [-0.66, 0.21, 11.5, 11.9, 12.2], "bonds_at_the_saddle": "Co–C 2.85 Å", "log10_prefactor": 13.7}, {"step": "CoCp(CO)2* → CoCp(CO)* + CO*", "rev-vdW-DF2": [-1.24, 0.38, 9.1, 9.8, 10.3], "r²SCAN+rVV10": [-1.34, 0.5, 7.8, 8.7, 9.3], "optB88-vdW": [-1.21, 0.33, 9.6, 10.2, 10.6], "RPBE": [-1.46, 0.45, 8.3, 9.2, 9.7], "bonds_at_the_saddle": "Co–C 2.19 Å", "log10_prefactor": 13.1}, {"step": "CoCp(CO)2* → CoCp(CO)2(g)", "rev-vdW-DF2": [1.81, 1.81, -0.7, 2.6, 4.8], "r²SCAN+rVV10": [2.11, 2.11, -3.9, -0.1, 2.6], "optB88-vdW": [1.82, 1.82, -0.8, 2.5, 4.8], "RPBE": [0.28, 0.28, 13.0, 13.1, 13.1], "log10_prefactor": 18.4}], "SiH3Cl*": [{"step": "SiH3Cl* → SiH3Cl(g)", "rev-vdW-DF2": [0.44, 0.44, 11.3, 11.9, 12.3], "r²SCAN+rVV10": [0.51, 0.51, 10.5, 11.3, 11.7], "optB88-vdW": [0.49, 0.49, 10.8, 11.5, 11.9], "RPBE": [-0.16, 0.0, 13.0, 13.1, 13.1], "log10_prefactor": 15.7}, {"step": "SiH3Cl* → SiH2Cl* + H*", "rev-vdW-DF2": [-0.92, 0.06, 11.6, 11.6, 11.7], "r²SCAN+rVV10": [-1.23, 0.08, 11.4, 11.5, 11.5], "optB88-vdW": [-0.77, 0.05, 11.7, 11.7, 11.8], "RPBE": [-0.81, 0.05, 11.7, 11.7, 11.8], "bonds_at_the_saddle": "Si–H 1.51 Å", "log10_prefactor": 12.2}, {"step": "SiH3Cl* → SiH3* + Cl*", "rev-vdW-DF2": [-0.94, 0.48, 7.8, 8.7, 9.3], "r²SCAN+rVV10": [-1.18, 0.43, 8.3, 9.1, 9.6], "optB88-vdW": [-0.81, 0.56, 7.0, 8.0, 8.7], "RPBE": [-0.76, 0.65, 6.0, 7.2, 8.0], "bonds_at_the_saddle": "Si–Cl 2.19 Å", "log10_prefactor": 12.9}], "(Cp)*": [{"step": "(Cp)* → CHCHCHCHCH*", "rev-vdW-DF2": [0.03, 0.83, 5.4, 6.9, 7.9], "r²SCAN+rVV10": [-0.09, 0.69, 6.9, 8.2, 9.0], "optB88-vdW": [0.0, 0.94, 4.3, 6.0, 7.1], "RPBE": [-0.03, 0.84, 5.3, 6.8, 7.9], "bonds_at_the_saddle": "C–C 2.19 Å", "log10_prefactor": 14.2}, {"step": "(Cp)* → cyclo[CCHCHCHCH]* + H*", "rev-vdW-DF2": [0.38, 1.23, 2.4, 4.4, 5.9], "r²SCAN+rVV10": [0.28, 1.17, 3.0, 4.9, 6.3], "optB88-vdW": [0.4, 1.3, 1.6, 3.8, 5.3], "RPBE": [0.31, 1.41, 0.5, 2.8, 4.5], "bonds_at_the_saddle": "C–H 1.82 Å", "log10_prefactor": 15.2}], "CO*": [{"step": "CO* → CO(g)", "values": "as above"}, {"step": "CO* → C* + O*", "rev-vdW-DF2": [-0.12, 2.06, -9.5, -5.8, -3.2], "r²SCAN+rVV10": [-0.36, 2.14, -10.3, -6.5, -3.8], "optB88-vdW": [-0.15, 2.07, -9.5, -5.8, -3.2], "RPBE": [0.16, 2.39, -13.0, -8.6, -5.6], "bonds_at_the_saddle": "C–O 1.78 Å", "log10_prefactor": 12.4}]}, "the_precursor_alone": {"about": "One dose and purge of the precursor on the clean face at 400 °C, in rev-vdW-DF2's simulation.", "gases_given_off_less_taken_up_per_nm2": {"CO(g)": 14, "CoCp(CO)2(g)": -7.3, "H2(g)": 2.7, "C2H2(g)": 1.0, "CH2CHCCH(g)": 0.022}, "left_on_each_nm2": {"Co*": 5.0, "CHCHCCHCH*": 3.2, "cyclo[CH(Si)CHCHCHCH]*": 2.8, "CHCC*": 1.0, "CHCHCHCCH*": 0.14, "Co(cyclo[CCHCHCHCH])*": 0.11}, "one_of_its_routes": "CoSi2(s) + CoCp(CO)2(g) → CoSi(s) + Co* + cyclo[CH(Si)CHCHCHCH]* + 2 CO(g)", "steps": [{"step": "CoCp(CO)2(g) → CoCp(CO)2*", "values": "as above"}, {"step": "CoCp(CO)2* → CoCp(CO)* + CO*, with no saddle by assumption", "values": "as above"}, {"step": "CoCp(CO)* → Co(Cp)* + CO*", "values": "as above"}, {"step": "Co(Cp)* → Co* + (Cp)*", "values": "as above"}, {"step": "CO* → CO(g)", "times": "2", "values": "as above"}, {"step": "CoSi2(s) → CoSi(s) + Si*", "reaction_energy_eV": {"rev-vdW-DF2": 0.18, "r²SCAN+rVV10": 0.16, "optB88-vdW": 0.19, "RPBE": 0.08}}, {"step": "(Cp)* + Si* → cyclo[CH(Si)CHCHCHCH]*", "values": "as above"}]}, "by_thermodynamics": {"about": "Each reactant's most favourable overall reaction by itself or with the film, whatever its rate, among the calculated solids and this network's gases, by rev-vdW-DF2's free energy at 300 °C.", "CoCp(CO)2": {"reaction": "9 CoSi2(s) + CoCp(CO)2(g) → 10 CoSi(s) + SiO2(s) + 7 SiC(s) + 5/2 H2(g)", "electronic energy, and free energy at 200, 300 and 400 °C with each gas at 1 bar, in eV": {"rev-vdW-DF2": [-9.93, -10.2, -10.16, -10.11], "r²SCAN+rVV10": [-10.56, -10.84, -10.8, -10.74], "optB88-vdW": [-10.26, -10.53, -10.5, -10.44], "RPBE": [-6.83, -7.1, -7.07, -7.01]}, "agreement": "The functionals agree on the sign at 300 °C, where they differ by up to 3.73 eV, or 39% of its mean size."}, "SiH3Cl": {"reaction": "SiH3Cl(g) → 3/4 Si(s) + 1/4 SiCl4(g) + 3/2 H2(g)", "electronic energy, and free energy at 200, 300 and 400 °C with each gas at 1 bar, in eV": {"rev-vdW-DF2": [-0.21, -0.53, -0.59, -0.65], "r²SCAN+rVV10": [-0.18, -0.5, -0.56, -0.62], "optB88-vdW": [-0.17, -0.5, -0.56, -0.62], "RPBE": [-0.01, -0.33, -0.39, -0.45]}, "agreement": "The functionals agree on the sign at 300 °C, where they differ by up to 0.20 eV, or 38% of its mean size."}}, "decomposition_in_the_gas": {"method": "Single points in Gaussian bases in our DFT code, on PBE0-D3(BJ) structures, for the single steps that a search with the learned potential OrbMol-v2 found likeliest. Saddles have transition-state theory's rates, and bonds that break without one a ceiling, from rejoining at every collision. The rates are for 10 Pa of the vapour in 100 Pa of N2, and are forward ones alone, so less is lost where the products rejoin. Surfaces, chains and routes of several steps aren't counted, and can be far faster. Against 5 measured rates of silanes' and aluminium alkyls' eliminations at high pressure, the rates were off by a mean factor of 18.1 in ωB97M-V, 19.8 in PBE0-D3(BJ) and 86.0 in r²SCAN-D4. As free-energy barriers, in ωB97M-V, 8 differences between them of over 0.2 eV (0.68 on average) were 29% off, and 100% had the right sign. So ωB97M-V missed our pass mark (tenfold, with differences under 50% off and 85% right in sign). No transition metal's rate was checked, nor the slowing at low pressure. These rates aren't in the simulation.", "CoCp(CO)2": {"fastest_at_400_°C": "CoCp(CO)2 → CoCp(CO) + CO", "doubts": ["Some of these results are doubtful; see the notes after them."], "log10 of a ceiling on the calculated channels' forward rate per second at 200, 300 and 400 °C": {"ωB97M-V": [4.1, 5.4, 6.0], "PBE0-D3(BJ)": [2.8, 4.5, 5.5], "r²SCAN-D4": [-2.6, 1.0, 3.4], "ωB97M(2)": [-14.5, -8.8, -4.8], "CCSD(T)": [-1.1, 2.2, 4.2]}, "notes_on_the_results": {"doubts": ["The fastest channel, CoCp(CO)2 → CoCp(CO) + CO, needs a change of spin, so its real rate may be lower by many powers of ten.", "ωB97M-V's energy of CoCp(CO)2 → CoCp(CO) + CO is 66 kJ/mol below CCSD(T)'s 187 (both electronic), so the main value is unsure.", "The energy of CoCp(CO)2 → CoCp(CO) + CO by ωB97M(2) lies 108 kJ/mol outside the other functionals' 121 to 201 (all electronic). Either side may be wrong."]}}, "SiH3Cl": {"fastest_at_400_°C": "SiH3Cl → SiHCl + H2", "log10 of the calculated channels' forward rate per second at 200, 300 and 400 °C": {"ωB97M-V": [-16.1, -11.2, -7.7], "PBE0-D3(BJ)": [-14.9, -10.2, -6.9], "r²SCAN-D4": [-14.4, -9.8, -6.6], "ωB97M(2)": [-17.2, -12.1, -8.5], "CCSD(T)": [-16.5, -11.5, -8.0]}}}}, "simulated_growth": {"about": "Simulated every 25 °C. Growth is the metal's atoms a nm² in the last cycle, and counts from 0.15. It's unlimited, as in chemical vapour deposition, if it's over 30 or if a dose of the precursor by itself still deposits over a quarter as much after 200 to 1,900 s of it, on the shared steps, which lack any traps or routes that this cycle's add. That deposit may then still be changing, by tenfold or more. What one reactant deposits otherwise is named at about that share, and etching is a net loss of the metal. Such rates assume an endless supply of gas. Self-limited growth needn't be saturated, since the cycle may clear the residues that stop a reactant by itself. A window is where growth is self-limited, the metal's share of the deposit is within 9 at.% of the film's, the precursor doesn't go on depositing with its residues, and no foreign solid is named. One is named only if it's favoured at the end of every dose (in unlimited growth, of the precursor's), among the elements and the incomplete set of compounds, nearly all binary, that were calculated. The face also has to hold over one atom a nm² of each of its foreign elements, even if only in whole ligands, so a solid may be favoured within a window too. Of several, the one that gains most for each of its atoms is named, though another may be more stable. All four functionals put every checked deposition from a halide, a carbonyl or RuO4 too far uphill, by about half of its enthalpy's mean size, so a lack of growth, or etching, may be false even where they agree.", "doubt": "As the precursor lands, a ligand already lets go of much of its hold on the metal, so its binding includes that, and its first barriers aren't those of the whole molecule. Whether a search finds such a form is partly chance, and can make similar precursors' binding differ by over 2 eV. The precursor's carbon has no sink in the model's main runs, so any that stays shuts the face, and limits the growth by assumption. A lack of deposition by the precursor alone, or a window's upper end, is therefore no sign that it's stable. In the other limit, if its carbon can also become graphite with no barrier, which may be too easy, the precursor alone first goes on depositing at 450 °C in rev-vdW-DF2. Only bare C atoms and chains become graphite, so any other fragments can jam the face, and delay that by over 100 K. Near or below the simulated amounts of SiCl*, DFT's layers rebuild the face or react, so their saturation is unsure, and a real face may go on reacting.", "rev-vdW-DF2": {"outcomes": {"50 °C": "no growth of CoSi2", "75 to 100 °C": "no growth of CoSi2, with solid C favoured", "125 °C": "no growth of CoSi2, with solid SiC favoured", "150 to 300 °C": "no growth of CoSi2, with solid C favoured", "325 °C": "no growth of CoSi2, with solid SiC favoured", "350 to 475 °C": "no growth of CoSi2, with solid C favoured", "500 to 650 °C": "no growth of CoSi2, with solid SiC favoured"}, "°C": [100, 150, 200, 250, 300, 350, 400], "Co in a cycle": [0, 0, 0, 0, 0, 0, 0], "Si in a cycle": [0, 0, 0, 0, 0, 0, 0], "Co from the precursor alone, with no sink for its carbon": [0, 0, 0, 0, 0, 0.0056, 0], "Co from the precursor alone, if its residues can form solids, and its carbon graphite, with no barrier": [0, 0, 0, 0, 0, 0.0054, 0.019], "C left in broken ligands by its first dose": [33, 37, 37, 37, 37, 36, 34], "at_400_°C_where_the_cycles_give_no_growth": {"left_on_each_nm2": {"Si*": 14, "CHCHCCHCH*": 5.0, "cyclo[CH(Si)CHCHCHCH]*": 0.57, "C2*": 0.22}}}, "r²SCAN+rVV10": {"outcomes": {"50 °C": "no growth of CoSi2, with solid SiO2 favoured", "75 to 100 °C": "no growth of CoSi2", "125 to 200 °C": "no growth of CoSi2, with solid C favoured", "225 to 300 °C": "no growth of CoSi2, with solid SiC favoured", "325 to 525 °C": "no growth of CoSi2, with solid C favoured", "550 to 650 °C": "no growth of CoSi2, with solid SiC favoured"}, "°C": [100, 150, 200, 250, 300, 350, 400], "Co in a cycle": [0, 0, 0, 0, 0, 0, 0], "Si in a cycle": [0, 0, 0, 0, 0, 0, 0], "Co from the precursor alone, with no sink for its carbon": [0, 0, 0, 0, 0, 0, 0], "Co from the precursor alone, if its residues can form solids, and its carbon graphite, with no barrier": [0, 0, 0, 0, 0, 0, 0], "C left in broken ligands by its first dose": [37, 38, 39, 40, 40, 40, 40], "at_400_°C_where_the_cycles_give_no_growth": {"left_on_each_nm2": {"Si*": 7.4, "CHCHCCHCH*": 4.6, "cyclo[CH(Si)CHCHCHCH]*": 1.7, "CHCHCHCCH*": 0.76}}}, "optB88-vdW": {"outcomes": {"50 °C": "no growth of CoSi2", "75 °C": "no growth of CoSi2, with solid C favoured", "100 to 125 °C": "no growth of CoSi2, with solid SiC favoured", "150 °C": "no growth of CoSi2, with solid C favoured", "175 to 375 °C": "no growth of CoSi2, with solid SiC favoured", "400 to 475 °C": "no growth of CoSi2, with solid C favoured", "500 to 650 °C": "no growth of CoSi2, with solid SiC favoured"}, "°C": [100, 150, 200, 250, 300, 350, 400], "Co in a cycle": [0, 0, 0, 0, 0, 0, 0], "Si in a cycle": [0, 0, 0, 0, 0, 0, 0], "Co from the precursor alone, with no sink for its carbon": [0, 0, 0, 0, 0, 0, 0.0087], "Co from the precursor alone, if its residues can form solids, and its carbon graphite, with no barrier": [0, 0, 0, 0, 0, 0, 0.013], "earlier_cycles_that_did_grow_where_the_last_doesn't,_if_ten_or_more": {"100 °C": 14, "125 °C": 11}, "C left in broken ligands by its first dose": [32, 38, 38, 38, 38, 38, 35], "at_400_°C_where_the_cycles_give_no_growth": {"left_on_each_nm2": {"Si*": 15, "CHCHCCHCH*": 2.9, "C2*": 1.2, "CHCC*": 1.1}}}, "RPBE": {"outcomes": {"50 to 75 °C": "no growth of CoSi2", "100 to 650 °C": "no growth of CoSi2, with solid C favoured"}, "°C": [100, 150, 200, 250, 300, 350, 400], "Co in a cycle": [0, 0.0058, 0, 0, 0, 0, 0], "Si in a cycle": [0, 0.012, 0, 0, 0.0079, 0, 0], "Co from the precursor alone, with no sink for its carbon": [0, 0, 0.011, 0, 0, 0.0052, 0.0063], "Co from the precursor alone, if its residues can form solids, and its carbon graphite, with no barrier": [0, 0, 0.011, 0, 0, 0, 0.021], "still_changing_in_the_last_cycle": "150 and 325 to 350 °C", "earlier_cycles_that_did_grow_where_the_last_doesn't,_if_ten_or_more": {"150 °C": 11, "375 °C": 12}, "C left in broken ligands by its first dose": [15, 18, 13, 10, 9.6, 9.1, 7.7], "at_400_°C_where_the_cycles_give_no_growth": {"left_on_each_nm2": {"Si*": 15, "CHCC*": 5.3}, "most_limiting_step": "The face is still slowly filling with C, of which the doses remove less than they bring."}}, "rev-vdW-DF2, if every adsorbate crowds every other": {"50 to 150 °C": "no growth of CoSi2", "175 to 200 °C": "no growth of CoSi2, with solid SiC favoured", "225 to 450 °C": "no growth of CoSi2, with solid C favoured", "475 to 650 °C": "no growth of CoSi2"}, "rev-vdW-DF2, if a metal atom can join or leave the film with one halogen, as at a kink": {"50 °C": "no growth of CoSi2", "75 to 100 °C": "no growth of CoSi2, with solid C favoured", "125 °C": "no growth of CoSi2, with solid SiC favoured", "150 to 300 °C": "no growth of CoSi2, with solid C favoured", "325 °C": "no growth of CoSi2, with solid SiC favoured", "350 to 475 °C": "no growth of CoSi2, with solid C favoured", "500 to 650 °C": "no growth of CoSi2, with solid SiC favoured"}}, "one_simulated_cycle": {"about": "Cycle 100 of rev-vdW-DF2's simulation at 400 °C, on each nm². Only the largest amounts are given.", "doses": [{"dose": "CoCp(CO)2", "gases_given_off_less_taken_up": {}, "left_after_its_purge": {"Si*": 14, "CHCHCCHCH*": 5.0, "cyclo[CH(Si)CHCHCHCH]*": 0.57, "C2*": 0.22, "CHCHCHCCH*": 0.18}, "change_in_solids": {}}, {"dose": "SiH3Cl", "gases_given_off_less_taken_up": {"H2(g)": 0.023, "SiH3Cl(g)": -0.016, "SiCl2(g)": 0.0076}, "left_after_its_purge": {"Si*": 14, "CHCHCCHCH*": 5.0, "cyclo[CH(Si)CHCHCHCH]*": 0.57, "C2*": 0.22, "CHCHCHCCH*": 0.18}, "change_in_solids": {}}], "atoms_still_piling_up_in_each_cycle": {"Si": 0.0082}}, "simulated_window_up_to_400_°C": {"rev-vdW-DF2": "none", "r²SCAN+rVV10": "none", "optB88-vdW": "none", "RPBE": "none", "agreement": "No functional has one.", "rev-vdW-DF2, if every adsorbate crowds every other": "none", "rev-vdW-DF2, if a metal atom can join or leave the film with one halogen, as at a kink": "none"}}